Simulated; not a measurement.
{"formula": "GdMnFeGe2", "space_group": "I-4m2", "property": "magnetic ground state among collinear orders", "method": {"name": "r²SCAN", "program": "dft", "known_error": "On metals of V to Ni other than oxides and halides in our tests, it told rightly whether a magnet has a net moment or is an antiferromagnet in 82 of 96, made strong magnets' net moments 14% too large on average, and gave moments to 13 of 22 that have no magnetic order. Its competing phases and elements may have used any of our builds. Put on one zero, their energies agreed within 0.13 meV per atom in nine of ten, but about one magnetic run in fifty ended in another state."}, "notes": ["The moments are spins alone, and a site's is that within a sphere whose radius is about 0.4 of its atom's shortest bond.", "r²SCAN puts the magnetic metals Cr, Fe and Co too low in energy beside many of their compounds, so one that has been made can seem unstable, most of all where that element is among its competing phases.", "Plain r²SCAN's moments in the antiferromagnetic metals that we tested were about right where the measured ones are large, but 1 to 2 μB too high where those are about 2 μB or less. Plain r²SCAN also gives moments, small or large, to many metals that have no magnetic order."], "caution": "Some of these results are doubtful; see the notes after them.", "values": {"magnetic_order": "antiferromagnetic", "kind_of_order_is_decided_in_this_method": true, "net_moment_μB_per_formula_unit": 0.0, "site_moments_μB": {"Gd": [7.12, -7.12], "Mn": [3.36, -3.36], "Fe": [2.65, -2.65], "Ge": [0.04, -0.04, 0.0]}, "list_of_orders": [{"order": "the ground state's order (spins opposed in half of the Fe–Mn pairs at 2.83 Å, half at 5.49 Å, 3/4 of the Gd–Mn pairs at 3.40 Å and 3/4 of the Fe–Gd pairs at 3.40 Å)", "energy_meV_per_magnetic_atom": -13.3}, {"order": "Gd opposed to Mn and Fe (spins opposed in none of the Fe–Mn pairs at 2.83 Å, none at 5.49 Å, all of the Gd–Mn pairs at 3.40 Å and all of the Fe–Gd pairs at 3.40 Å)", "energy_meV_per_magnetic_atom": -10.2}, {"order": "spins opposed in half of the Fe–Mn pairs at 2.83 Å, half at 5.49 Å, 1/4 of the Gd–Mn pairs at 3.40 Å and 1/4 of the Fe–Gd pairs at 3.40 Å", "energy_meV_per_magnetic_atom": -9.8}, {"order": "parallel spins", "energy_meV_per_magnetic_atom": 0}, {"order": "spins opposed in all of the Fe–Mn pairs at 2.83 Å, none at 5.49 Å, half of the Gd–Mn pairs at 3.40 Å and half of the Fe–Gd pairs at 3.40 Å", "energy_meV_per_magnetic_atom": 27}, {"order": "Fe opposed to Gd and Mn (spins opposed in all of the Fe–Mn pairs at 2.83 Å, all at 5.49 Å, none of the Gd–Mn pairs at 3.40 Å and all of the Fe–Gd pairs at 3.40 Å)", "energy_meV_per_magnetic_atom": 51}, {"order": "Gd and Fe opposed to Mn (spins opposed in all of the Fe–Mn pairs at 2.83 Å, all at 5.49 Å, all of the Gd–Mn pairs at 3.40 Å and none of the Fe–Gd pairs at 3.40 Å)", "energy_meV_per_magnetic_atom": 77}]}, "structure": {"cell": {"a": 4.019, "c": 10.809}, "sites": [["Gd", "2a", 0, 0, 0], ["Mn", "2c", 0, 0.5, 0.25], ["Fe", "2d", 0, 0.5, 0.75], ["Ge", "4e", 0, 0, 0.3833]], "relaxed_in": "r²SCAN", "starting_structure": "a calculated one from the Open Quantum Materials Database"}, "ground_state": {"method": "r²SCAN", "program": "dft", "energy_above_hull_meV_per_atom": 9}, "notes_on_the_results": {"notes": ["By their coarse meshes of k-points, the list's energies can be several meV off.", "Mn and Fe spins are opposed in half of the Fe–Mn pairs at 2.84 Å and in half of the Fe–Fe pairs at 4.02 Å. Gd spins are opposed in half of the Gd–Gd pairs at 4.02 Å and in all at 5.68 Å. The spins form alternating (101) layers, 0.9 to 1.9 Å apart.", "This is the lowest state found from 12 collinear starts. The list's distances and energies, per Gd or Mn or Fe atom, are from rougher runs with fewer k-points, on the structure relaxed from parallel spins. With the two compared states relaxed and with the full k-points, this state lies 27 meV per Gd or Mn or Fe atom below parallel spins. The list leaves out further states, from −0.8 up.", "In its magnetic order, a distortion strains the crystal by up to 1.5% and shifts atoms by up to 0.07 Å, which is averaged out in the structure that is given."]}}